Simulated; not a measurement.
{"formula": "Ba2BiScO5", "space_group": "Cmc2_1", "property": "Raman spectrum", "method": {"name": "harmonic modes at Γ, from force constants, Born charges and Raman tensors by perturbation theory in r²SCAN, with Placzek's formula for a powder's areas at 532 nm and 300 K, off resonance", "program": "The DFT code, with our own scripts for the modes, their symmetries and their areas", "known_error": "In our tests on 40 insulators, half of 110 measured Raman lines were met within 1.4%, and nine in ten within 7%; none of those crystals had an imaginary mode at Γ."}, "notes": ["Strongest means of largest area. Widths aren't calculated, and a narrow line may stand taller.", "A mode whose frequency is imaginary or zero has no Raman strength.", "Only a few kinds of bond are examined in naming a mode's motion, so it may also stretch others.", "A negative frequency is an imaginary one.", "The vibrations are calculated without spin–orbit coupling, which can shift them with such heavy atoms.", "Stability away from Γ wasn't calculated.", "The remaining notes are on the crystal's structure and ground state.", "With spin–orbit coupling a gap in r²SCAN is usually too narrow, so it needn't be nearer the real one than the gap without."], "caution": "Some of these results are doubtful; see the notes after them.", "values": {"lines_allowed_by_symmetry": 51, "strongest_line_cm-1": null, "strongest_line_percent_of_area": null, "strongest_line_efficiency_1e-9_per_cm_per_sr": null, "total_efficiency_1e-9_per_cm_per_sr": null, "lines": [{"frequency_cm-1": -125, "symmetry": "B1", "area_percent_of_strongest": null, "kinetic_energy_and_motion": "O 62%, Bi 33%"}, {"frequency_cm-1": -112, "symmetry": "A2", "area_percent_of_strongest": null, "kinetic_energy_and_motion": "O 49%, Bi 48%"}, {"frequency_cm-1": 50, "symmetry": "A2", "area_percent_of_strongest": null, "kinetic_energy_and_motion": "Ba 78%"}, {"frequency_cm-1": 56, "symmetry": "A1", "area_percent_of_strongest": null, "kinetic_energy_and_motion": "Ba 52%, Bi 36%"}, {"frequency_cm-1": 59, "symmetry": "B2", "area_percent_of_strongest": null, "kinetic_energy_and_motion": "Bi 58%, Ba 36%"}, {"frequency_cm-1": 66, "symmetry": "A2", "area_percent_of_strongest": null, "kinetic_energy_and_motion": "Ba 84%"}, {"frequency_cm-1": 67, "symmetry": "B1", "area_percent_of_strongest": null, "kinetic_energy_and_motion": "Ba 98%"}, {"frequency_cm-1": 74, "symmetry": "A1", "area_percent_of_strongest": null, "kinetic_energy_and_motion": "Ba 60%, Bi 18%"}, {"frequency_cm-1": 78, "symmetry": "A1", "area_percent_of_strongest": null, "kinetic_energy_and_motion": "Ba 58%, Bi 34%"}, {"frequency_cm-1": 83, "symmetry": "B1", "area_percent_of_strongest": null, "kinetic_energy_and_motion": "Ba 46%, Bi 28%, O 24%"}, {"frequency_cm-1": 87, "symmetry": "A2", "area_percent_of_strongest": null, "kinetic_energy_and_motion": "O 33%, Bi 32%, Ba 28%"}, {"frequency_cm-1": 93, "symmetry": "B2", "area_percent_of_strongest": null, "kinetic_energy_and_motion": "Ba 56%, Bi 36%"}, {"frequency_cm-1": 107, "symmetry": "B2", "area_percent_of_strongest": null, "kinetic_energy_and_motion": "Ba 73%, Bi 17%"}, {"frequency_cm-1": 111, "symmetry": "B2", "area_percent_of_strongest": null, "kinetic_energy_and_motion": "Ba 79%, Bi 17%"}, {"frequency_cm-1": 115, "symmetry": "A1", "area_percent_of_strongest": null, "kinetic_energy_and_motion": "Ba 61%, Bi 21%, O 15%"}, {"frequency_cm-1": 123, "symmetry": "A1", "area_percent_of_strongest": null, "kinetic_energy_and_motion": "Ba 54%, Bi 21%, O 18%"}, {"frequency_cm-1": 123, "symmetry": "B2", "area_percent_of_strongest": null, "kinetic_energy_and_motion": "Ba 65%, Sc 16%"}, {"frequency_cm-1": 157, "symmetry": "A1", "area_percent_of_strongest": null, "kinetic_energy_and_motion": "Ba 45%, O 37%, Sc 16%"}, {"frequency_cm-1": 171, "symmetry": "A2", "area_percent_of_strongest": null, "kinetic_energy_and_motion": "O 68%, Sc 27%"}, {"frequency_cm-1": 175, "symmetry": "B2", "area_percent_of_strongest": null, "kinetic_energy_and_motion": "Sc 37%, O 32%, Ba 28%"}, {"frequency_cm-1": 176, "symmetry": "B1", "area_percent_of_strongest": null, "kinetic_energy_and_motion": "O 62%, Sc 28%"}, {"frequency_cm-1": 184, "symmetry": "A1", "area_percent_of_strongest": null, "kinetic_energy_and_motion": "O 75%"}, {"frequency_cm-1": 185, "symmetry": "B2", "area_percent_of_strongest": null, "kinetic_energy_and_motion": "O 60%, Sc 26%"}, {"frequency_cm-1": 203, "symmetry": "A2", "area_percent_of_strongest": null, "kinetic_energy_and_motion": "O 82%"}, {"frequency_cm-1": 205, "symmetry": "B1", "area_percent_of_strongest": null, "kinetic_energy_and_motion": "O 90%"}, {"frequency_cm-1": 216, "symmetry": "A1", "area_percent_of_strongest": null, "kinetic_energy_and_motion": "O 79%"}, {"frequency_cm-1": 223, "symmetry": "B2", "area_percent_of_strongest": null, "kinetic_energy_and_motion": "O 84%; stretches Sc–O"}, {"frequency_cm-1": 231, "symmetry": "A1", "area_percent_of_strongest": null, "kinetic_energy_and_motion": "O 63%, Sc 24%"}, {"frequency_cm-1": 240, "symmetry": "B2", "area_percent_of_strongest": null, "kinetic_energy_and_motion": "O 88%"}, {"frequency_cm-1": 250, "symmetry": "A1", "area_percent_of_strongest": null, "kinetic_energy_and_motion": "O 86%"}, {"frequency_cm-1": 250, "symmetry": "B1", "area_percent_of_strongest": null, "kinetic_energy_and_motion": "O 71%, Sc 28%"}, {"frequency_cm-1": 251, "symmetry": "A2", "area_percent_of_strongest": null, "kinetic_energy_and_motion": "O 75%, Sc 25%"}, {"frequency_cm-1": 274, "symmetry": "B2", "area_percent_of_strongest": null, "kinetic_energy_and_motion": "O 76%, Sc 18%"}, {"frequency_cm-1": 292, "symmetry": "A1", "area_percent_of_strongest": null, "kinetic_energy_and_motion": "O 87%; stretches Sc–O"}, {"frequency_cm-1": 318, "symmetry": "A2", "area_percent_of_strongest": null, "kinetic_energy_and_motion": "O 96%"}, {"frequency_cm-1": 325, "symmetry": "B1", "area_percent_of_strongest": null, "kinetic_energy_and_motion": "O 97%"}, {"frequency_cm-1": 337, "symmetry": "B2", "area_percent_of_strongest": null, "kinetic_energy_and_motion": "O 94%"}, {"frequency_cm-1": 350, "symmetry": "B2", "area_percent_of_strongest": null, "kinetic_energy_and_motion": "O 99%"}, {"frequency_cm-1": 376, "symmetry": "B2", "area_percent_of_strongest": null, "kinetic_energy_and_motion": "O 80%, Sc 19%; stretches Sc–O"}, {"frequency_cm-1": 388, "symmetry": "A1", "area_percent_of_strongest": null, "kinetic_energy_and_motion": "O 63%, Sc 34%; stretches Sc–O"}, {"frequency_cm-1": 391, "symmetry": "A1", "area_percent_of_strongest": null, "kinetic_energy_and_motion": "O 95%"}, {"frequency_cm-1": 399, "symmetry": "A1", "area_percent_of_strongest": null, "kinetic_energy_and_motion": "O 75%, Sc 24%"}, {"frequency_cm-1": 442, "symmetry": "A1", "area_percent_of_strongest": null, "kinetic_energy_and_motion": "O 98%"}, {"frequency_cm-1": 444, "symmetry": "B2", "area_percent_of_strongest": null, "kinetic_energy_and_motion": "O 82%, Sc 17%"}, {"frequency_cm-1": 455, "symmetry": "B2", "area_percent_of_strongest": null, "kinetic_energy_and_motion": "O 94%"}, {"frequency_cm-1": 495, "symmetry": "A1", "area_percent_of_strongest": null, "kinetic_energy_and_motion": "O 84%; stretches Sc–O"}, {"frequency_cm-1": 526, "symmetry": "B2", "area_percent_of_strongest": null, "kinetic_energy_and_motion": "O 87%; stretches Sc–O"}, {"frequency_cm-1": 527, "symmetry": "B1", "area_percent_of_strongest": null, "kinetic_energy_and_motion": "O 78%, Sc 22%; stretches Sc–O"}, {"frequency_cm-1": 527, "symmetry": "A2", "area_percent_of_strongest": null, "kinetic_energy_and_motion": "O 78%, Sc 22%; stretches Sc–O"}, {"frequency_cm-1": 568, "symmetry": "A1", "area_percent_of_strongest": null, "kinetic_energy_and_motion": "O 87%; stretches Sc–O"}, {"frequency_cm-1": 612, "symmetry": "B2", "area_percent_of_strongest": null, "kinetic_energy_and_motion": "O 76%, Sc 23%; stretches Sc–O"}], "optical_modes_by_where_symmetry_allows_them": {"Raman": "9A2", "Raman and infrared": "17A1 + 8B1 + 17B2"}, "mean_electronic_permittivity": 4.68}, "structure": {"cell": {"a": 3.636, "b": 15.029, "c": 11.19}, "sites": [["Ba", "4a", 0, 0.1057, 0], ["Ba", "4a", 0, 0.1351, 0.3874], ["Bi", "4a", 0, 0.2118, 0.6801], ["Sc", "4a", 0, 0.4712, 0.2291], ["O", "4a", 0, 0.0655, 0.6557], ["O", "4a", 0, 0.286, 0.0397], ["O", "4a", 0, 0.3293, 0.3048], ["O", "4a", 0, 0.3995, 0.6796], ["O", "4a", 0, 0.4932, 0.8986]], "relaxed_in": "r²SCAN", "starting_structure": "a calculated one from the Alexandria database"}, "ground_state": {"method": "r²SCAN", "program": "dft", "energy_above_hull_meV_per_atom": 99, "magnetic_order": "none"}, "notes_on_the_results": {"notes": ["By the unsettled areas, the line of largest area above 50 cm⁻¹, at 184 cm⁻¹ and of symmetry A1, has an efficiency of 232 × 10⁻⁹ per cm and steradian, and 24% of the area of all the transverse lines above 50 cm⁻¹. Together, they have 975 × 10⁻⁹ per cm and steradian.", "No strongest line or area counts as a value, since the structure is unstable as calculated.", "In the vibration at 184 cm⁻¹, with the largest move of an atom taken as 0.1 Å, the first-order changes of length include −0.02 to +0.03 Å for Sc–O (1.97 to 2.30 Å long, and changing most at 2.02), 0.00 to +0.06 Å for Bi–O (2.21 to 2.40 Å long, and changing most at 2.21) and −0.07 to +0.05 Å for Ba–O (2.65 to 3.18 Å long, and changing most at 3.00).", "For the three strongest lines by the unsettled areas, the sites with at least 15% of the kinetic energy are: O4 (40%) in the A1 line at 184 cm⁻¹; O1 (39%) and O4 (19%) in the A1 line at 495 cm⁻¹; Ba1 (42%), Bi (34%) and Ba2 (15%) in the A1 line at 78 cm⁻¹. An element's sites are numbered in the structure's order.", "With a least direct gap of only 2.67 eV in r²SCAN, the Raman strengths are rough, and in our test a gap of 1.2 eV gave ZnO the wrong strongest line. They grow fast as a gap narrows, so any error in the gap shows in them, and a laser of 2.33 eV that is near the real gap, or above it, gives other strengths, by resonance.", "An imaginary frequency means that in r²SCAN the crystal would distort along that vibration. Moving the atoms along the vibration at 125i cm⁻¹ would lower the space group to Cc.", "Polar modes are given at their transverse frequencies, with only the Raman area that is scattered within about 15 cm⁻¹ of those. Their longitudinal and oblique waves scatter at other frequencies, up to 628 cm⁻¹, and are left out of the lines, the total and the shares.", "The remaining notes are on the crystal's structure and ground state.", "Without spin–orbit coupling, a wide gap in r²SCAN of an oxide of Bi is typically within about 10% of the measured edge of absorption."]}, "run_times": {"this_property": ["r²SCAN DFPT Γ-point phonons, permittivity and Born charges with their ground state (18 atoms, 81 k-points, further k-points of its own for the field's response): 2.5 min on 16 vCPUs (Intel Xeon).", "r²SCAN DFPT Raman tensors and χ⁽²⁾ with their ground state (18 atoms, 98 k-points, further k-points of its own for the field's response): 2.0 min on 16 vCPUs (Intel Xeon).", "Together these used 72 vCPU-minutes."]}}